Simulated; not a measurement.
{"formula": "SrCa3N2I2", "space_group": "P3m1", "property": "spin–orbit splittings at the band edges", "method": {"name": "r²SCAN with spin–orbit coupling", "program": "dft", "known_error": "In our tests on 11 semiconductors with no atom heavier than tellurium, r²SCAN's split-off energies were typically 5% under the measured ones (in Carrier and Wei, arXiv:cond-mat/0403409), while its gaps are usually too narrow, and its spin splittings have had only one test against measurement (Sakano et al., arXiv:1205.3005)."}, "notes": ["The bands, and so the gap, were made self-consistent with spin–orbit coupling, with no atom moved.", "The remaining notes are on the crystal's structure and ground state.", "The gap in r²SCAN is typically 20 to 30% too narrow, by our tests."], "values": {"r²SCAN_gap_without_the_coupling_eV": 2.61, "r²SCAN_gap_with_the_coupling_eV": 2.6, "valence_top_at": "Γ", "conduction_bottom_at": "M", "valence_spin_splitting_meV": 0, "valence_spin_splitting_coefficient_α_eV_Å": "under 0.05", "conduction_spin_splitting_meV": 0, "conduction_spin_splitting_coefficient_α_eV_Å": "under 0.05"}, "structure": {"cell": {"a": 3.855, "c": 14.779}, "sites": [["Sr", "1a", 0, 0, 0], ["Ca", "1a", 0, 0, 0.3405], ["Ca", "1b", "1/3", "2/3", 0.5007], ["Ca", "1b", "1/3", "2/3", 0.8287], ["N", "1c", "2/3", "1/3", 0.4204], ["N", "1c", "2/3", "1/3", 0.9087], ["I", "1a", 0, 0, 0.6645], ["I", "1b", "1/3", "2/3", 0.1767]], "relaxed_in": "r²SCAN", "starting_structure": "a calculated one from the Open Quantum Materials Database"}, "ground_state": {"method": "r²SCAN", "program": "dft", "energy_above_hull_meV_per_atom": 10, "magnetic_order": "none"}, "notes_on_the_results": {"notes": ["Without the coupling, neither edge is a threefold level that lies clear of the other bands, so no split-off energy is given.", "Spins at the valence edge: the band's two branches lie within 1 meV of each other. Near Γ they have no splitting that is linear in k, or one with a coefficient under 0.05 eV Å.", "Spins at the conduction edge: the band's two branches lie within 1 meV of each other. Near M they have no splitting that is linear in k, or one with a coefficient under 0.05 eV Å. The fit gives about 0.011, which is too small to be resolved here."]}, "run_times": {"this_property": ["r²SCAN+SOC single point with band energies (8 atoms, 72 k-points, with a search for the band edges over many further k-points): 15 s on 16 vCPUs (AMD EPYC)."]}}